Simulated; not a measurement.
{"formula": "Li2BaBr4", "space_group": "I-42d", "property": "electric field gradients and quadrupole couplings", "method": {"name": "r²SCAN+rVV10", "program": "dft", "known_error": "In our tests on 74 crystals, 83 quadrupole couplings of various elements lay typically 10% from the measured ones, and within 25% four times in five, though small ones can be far off."}, "notes": ["The gradients are for atoms at rest. Vzz is the tensor's principal value of largest size. A coupling is the size of eQVzz/h, for the isotope's tabulated quadrupole moment Q (Stone, IAEA, INDC(NDS)-0833, 2021).", "The remaining notes are on the crystal's structure and ground state.", "The gap of a halide in r²SCAN+rVV10 is typically 25 to 35% too narrow, by our tests."], "structure": {"cell": {"a": 10.044, "c": 8.207}, "sites": [["Li", "8d", 0.4385, 0.25, 0.125], ["Ba", "4a", 0, 0, 0], ["Br", "16e", 0.0375, 0.6926, 0.9069]], "relaxed_in": "r²SCAN+rVV10", "starting_structure": "a calculated one from the Alexandria database"}, "values": {"sites": {"Li": {"Vzz_1e21_V_per_m2": -0.071, "asymmetry": 0.4, "isotope": "7Li", "quadrupole_coupling_size_MHz": 0.068, "highest_NQR_line_MHz": 0.035}, "Ba": {"Vzz_1e21_V_per_m2": 5.42, "asymmetry": 0.0, "isotope": "137Ba", "quadrupole_coupling_size_MHz": 30.9, "highest_NQR_line_MHz": 15.5}, "Br": {"Vzz_1e21_V_per_m2": 7.99, "asymmetry": 0.69, "Vzz_axis": "at 49° to its shortest bond (to Li)", "isotope": "79Br", "quadrupole_coupling_size_MHz": 59.6, "highest_NQR_line_MHz": 32.1}}}, "ground_state": {"method": "r²SCAN+rVV10", "program": "dft", "energy_above_hull_meV_per_atom": 54, "magnetic_order": "none"}, "notes_on_the_results": {"notes": ["By Löwdin's projections, Br's p orbital along the axis of Vzz holds 1.83 electrons, and the two across it 1.88 each on average. These counts move charge from anions to cations, so they compare only between sites with like neighbours, and to about 0.03 electron. In our tests an imbalance of under 0.2 electron followed the gradient poorly."]}, "run_times": {"this_property": ["r²SCAN+rVV10 single point with electric field gradients (14 atoms, 5×5×5 k-mesh): 28 s on 4 vCPUs (Intel Xeon).", "r²SCAN+rVV10 single point (14 atoms, 5×5×5 k-mesh): 57 s on 4 vCPUs (Intel Xeon).", "Together these used 5.7 vCPU-minutes."]}}